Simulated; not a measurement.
{"formula": "LaYbO3", "space_group": "Pnma", "property": "magnetic ground state among collinear orders", "method": {"name": "r²SCAN", "program": "dft", "known_error": "On compounds of Ce, Yb and the actinides in our tests, it told rightly whether a magnet has a net moment or is an antiferromagnet in 29 of 41, and gave moments to 30 of 43 that have no magnetic order. Its competing phases and elements may have used any of our builds. Put on one zero, their energies agreed within 0.13 meV per atom in nine of ten, but about one magnetic run in fifty ended in another state."}, "notes": ["The moments are spins alone, and a site's is that within a sphere whose radius is about 0.4 of its atom's shortest bond.", "The values with spin–orbit coupling rest on a further run, with no atom moved and the spins started along c. All the others leave it out.", "r²SCAN binds trivalent Yb too weakly, by about 0.6 eV for each Yb atom beyond its usual error, and divalent YbCl₂ by 0.4, in our tests against measurement. It also puts Yb's filled 4f levels too high, which narrows the gap of a compound of divalent Yb or closes it.", "Beside the open 4f shell of trivalent Ce, Eu or Yb, the gap in r²SCAN usually opens at the 4f levels, and was 4 to 8 times too narrow in our tests on five oxides.", "With spin–orbit coupling a gap in r²SCAN is usually too narrow, so it needn't be nearer the real one than the gap without."], "caution": "Some of these results are doubtful; see the notes after them.", "structure": {"cell": {"a": 6.016, "b": 8.407, "c": 5.834}, "sites": [["La", "4c", 0.0491, 0.25, 0.4845], ["Yb", "4a", 0, 0, 0], ["O", "4c", 0.4452, 0.25, 0.6224], ["O", "8d", 0.1975, 0.5658, 0.6967]], "relaxed_in": "r²SCAN", "starting_structure": "a calculated one from the Materials Project"}, "values": {"magnetic_order": "ferromagnetic", "kind_of_order_is_decided_in_this_method": false, "net_moment_μB_per_formula_unit": 1.0, "magnetisation_T": 0.16, "site_moments_μB": {"Yb": 0.93}, "with_spin_orbit": {"sizes_of_spin_moments_μB": {"Yb": 0.86}, "net_spin_moment_μB_per_formula_unit": 0.92}, "without_it_on_the_same_k_points": {"sizes_of_spin_moments_μB": {"Yb": 0.93}, "net_spin_moment_μB_per_formula_unit": 1.0}, "list_of_orders": [{"order": "parallel spins", "energy_meV_per_magnetic_atom": 0}, {"order": "spins opposed in 1/6 of the Yb–Yb pairs at 4.19 Å, none at 5.83 Å and none at 6.02 Å", "energy_meV_per_magnetic_atom": 0.4}, {"order": "spins opposed in 1/3 of the Yb–Yb pairs at 4.19 Å, none at 5.83 Å and all at 6.02 Å", "energy_meV_per_magnetic_atom": 0.6}, {"order": "spins opposed in 1/3 of the Yb–Yb pairs at 4.19 Å, all at 5.83 Å and none at 6.02 Å", "energy_meV_per_magnetic_atom": 0.6}, {"order": "spins opposed in 1/3 of the Yb–Yb pairs at 4.19 Å, all at 5.83 Å and all at 6.02 Å", "energy_meV_per_magnetic_atom": 0.7}, {"order": "spins opposed in all of the Yb–Yb pairs at 4.19 Å, none at 5.83 Å and none at 6.02 Å", "energy_meV_per_magnetic_atom": 1.9}]}, "measured": ["The measured magnetic order is antiferromagnetic, in a slightly canted G-type pattern, at 1.5 K, by neutron diffraction, on a powder (Martinelli et al., Journal of Physics: Condensed Matter, 2013).", "A real order can be non-collinear, or repeat over a longer distance than any of the few arrangements that are calculated.", "Measured: ordered moment 0.87 μB (for Yb, 1.5 K, neutron powder diffraction)."], "ground_state": {"method": "r²SCAN", "program": "dft", "energy_above_hull_meV_per_atom": 0}, "notes_on_the_results": {"notes": ["By their coarse meshes of k-points, the list's energies can be several meV off.", "The magnetic order is undecided, since the lowest states are too close to rank with confidence. One of them has opposed spins and no net moment, and the values are for another. The pairs that O bridges at over 140° are Yb–O–Yb at 4.19 Å (143°).", "This is the lowest state found from 18 collinear starts. The list's distances and energies, per Yb, are from rougher runs with fewer k-points, on the structure relaxed from parallel spins. An order that turns over less often, as with two layers up and two down, or unevenly, as with one spin in four, lies closer to parallel spins, at +0.4 meV per Yb with the full k-points, but isn't counted as the best other state. At least one more order whose period is longer than the shortest in its direction lies closer too, and isn't counted either. The gap depends on the order: in r²SCAN and on the same k-points, another state, with opposed spins and no net moment, has a gap that is 0.10 eV wider. In the rougher runs, an opposed order at +1.9 meV per Yb has a gap in r²SCAN that is 0.20 eV wider than parallel spins'. The list leaves out further states, from +0.7 up."]}}